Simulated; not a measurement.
{"formula": "TaAgAu", "space_group": "P4/nmm", "property": "electric field gradients and quadrupole couplings", "method": {"name": "r²SCAN", "program": "dft", "known_error": "These runs use's own PAW data, which differ from the ground state's."}, "notes": ["The gradients are for atoms at rest. Vzz is the tensor's principal value of largest size. A coupling is the size of eQVzz/h, for the isotope's tabulated quadrupole moment Q (Stone, IAEA, INDC(NDS)-0833, 2021).", "Spin–orbit coupling is left out, which can move the gradients at and beside Ta and Au. In our tests it moved some heavy elements' by next to nothing, and Bi's in Bi₂Se₃ by over half."], "caution": "Some of these results are doubtful; see the notes after them.", "structure": {"origin_choice": 2, "cell": {"a": 2.862, "c": 12.776}, "sites": [["Ta", "2c", 0.25, 0.25, 0.0869], ["Ag", "2c", 0.25, 0.25, 0.4179], ["Au", "2c", 0.25, 0.25, 0.7503]], "relaxed_in": "r²SCAN", "starting_structure": "a calculated one from the Alexandria database"}, "values": {"sites": {"Ta": {"Vzz_1e21_V_per_m2": -0.71, "asymmetry": 0.0, "isotope": "181Ta", "quadrupole_coupling_size_MHz": 54.4, "highest_NQR_line_MHz": 11.7}, "Ag": {"Vzz_1e21_V_per_m2": 1.14, "asymmetry": 0.0}, "Au": {"Vzz_1e21_V_per_m2": -8.72, "asymmetry": 0.0, "Vzz_axis": "along c", "isotope": "197Au", "quadrupole_coupling_size_MHz": 115, "highest_NQR_line_MHz": 57.7}}}, "ground_state": {"method": "r²SCAN", "program": "dft", "energy_above_hull_meV_per_atom": 26, "magnetic_order": "none"}, "notes_on_the_results": {"notes": ["By Löwdin's projections in the DFT code, Au's d orbitals hold 9.64 electrons, and dxy + dx²−y² − (dxz + dyz)/2 − dz² is +0.02, with z along the axis of Vzz. These counts move charge from anions to cations, so they compare only between sites with like neighbours, and to about 0.03 electron. A positive imbalance makes Vzz more positive, but uneven p orbitals, which aren't counted, often outweigh it.", "The gradient at Au is less sure than the known error says. Those of linear gold(I) were 11 to 38% too small, and those of square-planar gold(III) up to 1.9 mm/s off, most of all where the measured one is near zero.", "At Ta and Ag, a coarser mesh of k-points may change the gradient by up to a quarter, or by 0.04 × 10²¹ V/m² where it is small."]}, "run_times": {"this_property": ["r²SCAN single point with electric field gradients (6 atoms, 3,920 k-points): 2.1 min on 4 vCPUs (Intel Xeon).", "r²SCAN single point with electric field gradients on a coarser k-mesh as a check (6 atoms, 1,936 k-points): 53 s on 4 vCPUs (Intel Xeon).", "r²SCAN single point (6 atoms, 864 k-points): 17 s on 4 vCPUs (AMD EPYC).", "Together these used 13 vCPU-minutes."]}}